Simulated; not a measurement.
{"formula": "CuSc5Se4", "space_group": "I4/m", "property": "band gap", "method": {"name": "HSE06, without phonons or spin–orbit coupling", "program": "dft", "known_error": "In our tests HSE06 closed several narrow gaps, of up to 0.3 eV, and an optical one of 0.75 eV. A zero can also be false where the real crystal has a lower symmetry."}, "notes": ["The calculation keeps the crystal's symmetry, so it could miss a gap that needs orbitals or charges to order, or atoms to pair.", "The remaining notes are on the crystal's structure and ground state.", "r²SCAN puts Cu's and Ag's filled d levels too high, so such a compound's gap is typically 0.6 to 1.1 eV too narrow, and can close."], "values": {"band_gap_eV": 0.0}, "structure": {"cell": {"a": 8.592, "c": 5.46}, "sites": [["Cu", "2a", 0, 0, 0], ["Sc", "2b", 0, 0, 0.5], ["Sc", "8h", 0.0956, 0.2842, 0], ["Se", "8h", 0.1964, 0.5945, 0]], "relaxed_in": "r²SCAN", "starting_structure": "a calculated one from the Alexandria database"}, "ground_state": {"method": "r²SCAN", "program": "dft", "energy_above_hull_meV_per_atom": 28, "band_gap_eV": 0.0, "magnetic_order": "none"}, "run_times": {"this_property": ["HSE06 single point with band energies (10 atoms, 5×5×5 k-mesh, bands at 9 k-points): 28 s on 16 vCPUs (AMD EPYC).", "HSE06 single point (10 atoms, 5×5×5 k-mesh): 19 s on 16 vCPUs (AMD EPYC).", "Together these used 13 vCPU-minutes."]}}